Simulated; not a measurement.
{"formula": "CsTi3Bi5", "space_group": "P6/mmm", "property": "relaxed structure and ground state", "method": {"name": "BEEF-vdW", "program": "VASP 6.6.1", "in_general": "The crystal is relaxed with density functional theory in VASP, a plane-wave PAW code, using BEEF-vdW, a nonlocal van der Waals functional that was trained on molecules, solids and surfaces, with spin. DFT starts from a learned potential's guess (PET-MAD or PET-OMat) where that lies near the starting structure, and from the starting structure too where the guess goes far. A few collinear magnetic orders are tried wherever a moment survives, and the relaxation keeps the starting symmetry unless such an order lowers it. All this is at 0 K, for perfectly ordered crystals, without zero-point energy, spin–orbit coupling or a Hubbard U. VASP gives the energies, forces and stresses, and our own optimiser moves the atoms and the cell, with the stress corrected for the finite cutoff."}, "structure": {"cell": {"a": 5.862, "c": 10.003}, "sites": [["Cs", "1a", 0, 0, 0], ["Ti", "3g", 0.5, 0, 0.5], ["Bi", "1b", 0, 0, 0.5], ["Bi", "4h", "1/3", "2/3", 0.2539]], "relaxed_in": "BEEF-vdW", "starting_structure": "a calculated one from the Open Quantum Materials Database", "before_relaxation": {"space_group": "P6/mmm", "cell": {"a": 5.799, "c": 9.372}, "sites": [["Cs", "1a", 0, 0, 0], ["Ti", "3g", 0.5, 0, 0.5], ["Bi", "1b", 0, 0, 0.5], ["Bi", "4h", "1/3", "2/3", 0.2387]]}}, "values": {"volume_Å3_per_atom": 33.07, "density_g_per_cm3": 7.37, "formation_energy_eV_per_atom": -0.286, "band_gap_eV": 0.0, "magnetic_order": "none"}, "notes_on_the_results": {"notes": ["Relaxed CsTi₃Bi₅: space group P6/mmm, 9 atoms in the primitive cell, 33.07 Å³ per atom, 7.37 g/cm³", "Neighbours: Cs has 12 Bi at 4.23 Å [2 more Bi at 5.00 Å]. Ti has 4 Ti at 2.93 Å and 6 Bi (2 at 2.93 and 4 at 2.99 Å). Bi1 has 6 Ti at 2.93 Å. Bi2 has 3 Ti at 2.99 Å, 3 Bi at 3.38 Å and 3 Cs at 4.23 Å [3 more Bi at 4.18 Å].", "Formation energy: −0.286 eV per atom, from bcc Cs (space group Im-3m), hcp Ti (space group P6_3/mmc) and rhombohedral Bi (space group R-3m).", "Magnetism: no moments. No lower state came from starting with parallel spins.", "Band gap (BEEF-vdW): none, so it is a metal. The density of states at the Fermi level, averaged over about 0.1 eV, is 0.71 per eV per atom."]}, "run_times": {"this_calculation": ["The learned potential PET-MAD, first guess at the structure, which DFT may not use (9 atoms): 19 s on 4 vCPUs (AMD EPYC).", "VASP, BEEF-vdW single point, 4 runs (9 atoms): from 93 s (32 k-points, spin-polarised, light settings) to 9.7 min (196 k-points) on 16 vCPUs, summing to 15 min.", "The learned potential PET-OMat, finite-difference Hessian to precondition DFT's relaxation, 2 runs (9 atoms): 8 s each on 4 vCPUs (Intel Xeon).", "VASP, BEEF-vdW relaxation, 2 runs (9 atoms): 4.9 min (75 k-points, 4 steps) and 8.9 min (196 k-points, 3 steps) on 16 vCPUs (AMD EPYC).", "VASP, BEEF-vdW single point with band energies (9 atoms, 196 k-points, bands at 60 k-points): 4.2 min on 16 vCPUs (Intel Xeon).", "Together these used 8.9 vCPU-hours."]}}